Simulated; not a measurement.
{"formula": "Mn4Nb2O9", "space_group": "P-3c1", "property": "the electronic and static permittivities, Born charges and optical vibrations at Γ", "method": {"name": "the dielectric response, starting from the crystal as relaxed in HSEsol", "program": "our DFT code", "run_in": "HSEsol", "as_run": ["Our DFT code calculated the response to a field and the vibrations at Γ by perturbation theory in HSEsol, for the relaxed crystal, in its magnetic order. The force constants come from a coarser k-mesh than usual, on which soft polar vibrations come out too soft."], "by_quantity": ["birefringence: HSEsol, of the electrons alone, at long wavelengths; in size", "refractive index: HSEsol, of the electrons alone, at long wavelengths"], "in_general": "Perturbation theory gives the electronic permittivity and, except in most magnets, the Born charges. Where it can't take the ground state's functional, another stands in. Harmonic vibrations give the ions' part. Against measurements, r²SCAN's electronic permittivity was typically 5% off (HSE06's 2%), at worst 31% high or 66% low, and the top frequency 3%. Across 120 crystals, r²SCAN's static permittivity was typically 4% off below 20, and 21% above. Our DFT code gives the electrons' response and force constants. A repeat uses VASP. Our own scripts take slopes where runs give only forces or Berry phases, impose symmetry and sum rules, find the modes, and apply Gonze and Lee's formulas."}, "caution": "Some of these results are doubtful; see the notes after them.", "values": {"electronic_permittivity": 4.73, "static_permittivity": 17.7, "refractive_index": 2.174, "birefringence": 0.08, "lowest_optical_vibration_at_Γ_in_cm⁻¹": 70, "highest_vibration_at_Γ_without_the_longitudinal_shift_in_cm⁻¹": 793, "highest_vibration_at_Γ_with_the_longitudinal_shift_in_cm⁻¹": 793}, "structure": {"cell": {"a": 5.261, "c": 14.173}, "sites": [["Mn", "4d", "1/3", "2/3", 0.018], ["Mn", "4d", "1/3", "2/3", 0.3021], ["Nb", "4c", 0, 0, 0.1424], ["O", "6f", 0.2779, 0, 0.25], ["O", "12g", 0.0269, 0.3362, 0.9141]], "relaxed_in": "HSEsol", "starting_structure": "a measured one from the Crystallography Open Database"}, "notes_on_the_results": {"notes": ["Our DFT code calculated the response to a field and the vibrations at Γ by perturbation theory in HSEsol, for the relaxed crystal, in its magnetic order. The force constants come from a coarser k-mesh than usual, on which soft polar vibrations come out too soft.", "Electronic permittivity ε∞, with the ions held: 4.84 in the plane of a and b and 4.49 along c, with a mean of 4.73. Well below the gap and above the vibrations, the mean gives a refractive index of 2.174, and the birefringence is 0.080, with the lower index for a field along c.", "Born charges in e, as means over directions: Mn1 +2.71, Mn2 +2.39 (principal values +1.84, +2.66 and +2.66), Nb +5.80, O1 −2.43 (principal values −2.99, −2.69 and −1.60), O2 −2.42 (principal values −4.08, −1.79 and −1.39).", "Static permittivity, with the ions free and the cell held: 17.0 in the plane of a and b and 19.1 along c, with a mean of 17.7. Of the 12.9 that the ions add to the mean, 2.45 comes from the vibration at 238 cm⁻¹ (kinetic energy 53% O and 46% Mn), 2.13 from that at 272 cm⁻¹ (73% O and 25% Nb) and 1.28 from that at 591 cm⁻¹ (83% O and 17% Nb). The lowest vibration that adds 0.1 or more is at 70 cm⁻¹ (43% Mn, 35% Nb and 21% O), and adds 0.24. The polar vibrations' mean frequency, weighted by what each adds and taken over inverse squares, is 224 cm⁻¹.", "Optical vibrations at Γ, without the longitudinal shift, run from 70 to 793 cm⁻¹, and number 87. The lowest one's kinetic energy is 43% Mn, 35% Nb and 21% O, and the highest one's 95% O. With the field that a long polar wave brings, the polar vibrations reach 779 cm⁻¹ at most, so the highest frequency is still the 793 of one that isn't polar."]}, "run_times": {"this_calculation": ["Our DFT code, HSEsol DFPT Γ-point phonons with their ground state (30 atoms, 36 k-points, spin-polarised): 2.2 h on 32 vCPUs (AMD EPYC).", "Our DFT code, HSEsol single point (30 atoms, 36 k-points, spin-polarised): 3.4 min on 16 vCPUs (AMD EPYC).", "Our DFT code, HSEsol DFPT permittivity and Born charges with their ground state (30 atoms, 36 k-points, spin-polarised): 14 min on 32 vCPUs (AMD EPYC).", "Together these used 78 vCPU-hours."]}}